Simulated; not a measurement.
{"material": "amorphous Ge₀.₆Mg₀.₄O₁.₃₇N₀.₁₅ on GaN", "family": "amorphous insulators on GaN and silicon carbide", "design": {"channel": "GaN", "host": "Ge", "guest": "Mg", "share": 0.4, "nitrogen": 0.1}, "what": "one periodic stack of amorphous Ge₀.₆Mg₀.₄O₁.₃₇N₀.₁₅ and GaN(0001), with two interfaces", "formula": "Ga120Mg20Ge30H18N128O77", "method": "Quenched from the melt with the learned potential PET-MAD, and partly relaxed in r²SCAN with the channel's inner planes held. The barriers use this stack's line-up, HSE06 edges for the channel, and dielectric-dependent PBE0 edges for the vibrating glass. The channel is two mirrored halves, whose backs are capped with hydrogen and face each other across a gap.", "check_against_measurements": {"summary": "Barriers for holes were compared with 18 photoemission values from three groups, mostly of simple oxides on GaN. A change of insulator within one group's values was 0.63 eV off, against 1.03 eV for predicting no change, but among the metal oxides alone it was hardly better than predicting no change. Barriers for electrons failed the same check (1.6 eV off, no better than no change), and oxynitrides, the interface's own dipole and the other properties are unchecked.", "properties": {"barrier for holes": {"bar": "missed, with an error in a change of 0.63 eV, where 0.5 was allowed and predicting no change gives 1.03", "least_change_taken_as_resolved": "0.65 eV"}}, "failed": {"barrier for electrons": "an error in a change of 1.63 eV, against a bar of 0.50 and 1.60 for predicting no change"}}, "known_limit": "Against 12 measured cases on GaN and SiC, ten of this method's conduction edges were within about 0.8 eV, as often high as low. MgO's was about 3 eV too low, and that of an oxide of Al and Ti 1.5 eV too high. So a change in the barrier for electrons between insulators was no better than predicting none.", "caveats": ["By our own rule, a cell is partly crystallised if its cations' strongest Bragg peak is over half a perfect crystal's. Glassy ones have 0.15 to 0.4 of it, and some lie between.", "The hybrid's gaps of these glasses can miss those of real films by about 2 eV either way. Silica's is 9.9 eV against a measured 8.9 (Afanas'ev and Stesmans, 2000), and MgO's barriers on GaN are 2.3 eV for holes and 0.1 for electrons, against a measured 1.2 and 2.8 (Supardan and colleagues, 2019)."], "quench_ps": 14.1, "partly_crystallised": false, "strongest_bragg_peak_of_the_cations": 0.232, "barriers_ev": {"electrons": 1.007, "holes": 1.333}, "r2scan_gap_at_one_k_point_ev": 1.865, "largest_force_left_ev_angstrom": 0.178, "structure_from_learned_potential": {"lattice_angstrom": [[9.567, 5.524, 0.0], [-9.567, 5.524, 0.0], [0.0, 0.0, 47.958]], "sites_fractional": [["Ga", 0.9967, 0.4996, 0.586], ["Ga", 0.1622, 0.8349, 0.5829], ["Ga", 0.991, 0.9991, 0.585], ["Ga", 0.1666, 0.3358, 0.5859], ["Ga", 0.3315, 0.6665, 0.5865], ["Ga", 0.3314, 0.1696, 0.5826], ["Ga", 0.5039, 0.5009, 0.587], ["Ga", 0.663, 0.8354, 0.5854], ["Ga", 0.4928, 0.9974, 0.5825], ["Ga", 0.6712, 0.334, 0.5833], ["Ga", 0.8353, 0.6721, 0.585], ["Ga", 0.8302, 0.1685, 0.5862], ["N", 0.1666, 0.669, 0.5724], ["N", 0.328, 0.0016, 0.5702], ["N", 0.1618, 0.1677, 0.5724], ["N", 0.3358, 0.5018, 0.5728], ["N", 0.4945, 0.8303, 0.5717], ["N", 0.502, 0.3339, 0.5714], ["N", 0.6667, 0.6698, 0.5728], ["N", 0.8274, 0.0022, 0.571], ["N", 0.662, 0.163, 0.5712], ["N", 0.8359, 0.5063, 0.5711], ["N", 0.9982, 0.8364, 0.5708], ["N", 0.999, 0.3337, 0.5723], ["Ga", 0.1669, 0.6665, 0.5313], ["Ga", 0.3325, 0.0002, 0.5299], ["Ga", 0.1652, 0.1668, 0.5311], ["Ga", 0.334, 0.5004, 0.5317], ["Ga", 0.4992, 0.832, 0.5309], ["Ga", 0.5008, 0.3341, 0.5308], ["Ga", 0.6666, 0.667, 0.5315], ["Ga", 0.8323, 0.0005, 0.531], ["Ga", 0.6669, 0.1663, 0.5306], ["Ga", 0.8345, 0.5015, 0.5307], ["Ga", 0.9993, 0.8336, 0.5305], ["Ga", 0.9998, 0.3331, 0.5315], ["N", 0.0, 0.5, 0.5175], ["N", 0.1667, 0.8333, 0.5175], ["N", 0.0, 0.0, 0.5175], ["N", 0.1667, 0.3333, 0.5175], ["N", 0.3333, 0.6667, 0.5175], ["N", 0.3333, 0.1667, 0.5175], ["N", 0.5, 0.5, 0.5175], ["N", 0.6667, 0.8333, 0.5175], ["N", 0.5, 0.0, 0.5175], ["N", 0.6667, 0.3333, 0.5175], ["N", 0.8333, 0.6667, 0.5175], ["N", 0.8333, 0.1667, 0.5175], ["Ga", 0.0, 0.5, 0.4767], ["Ga", 0.1667, 0.8333, 0.4767], ["Ga", 0.0, 0.0, 0.4767], ["Ga", 0.1667, 0.3333, 0.4767], ["Ga", 0.3333, 0.6667, 0.4767], ["Ga", 0.3333, 0.1667, 0.4767], ["Ga", 0.5, 0.5, 0.4767], ["Ga", 0.6667, 0.8333, 0.4767], ["Ga", 0.5, 0.0, 0.4767], ["Ga", 0.6667, 0.3333, 0.4767], ["Ga", 0.8333, 0.6667, 0.4767], ["Ga", 0.8333, 0.1667, 0.4767], ["N", 0.1667, 0.6667, 0.4634], ["N", 0.3333, 1.0, 0.4634], ["N", 0.1667, 0.1667, 0.4634], ["N", 0.3333, 0.5, 0.4634], ["N", 0.5, 0.8333, 0.4634], ["N", 0.5, 0.3333, 0.4634], ["N", 0.6667, 0.6667, 0.4634], ["N", 0.8333, 1.0, 0.4634], ["N", 0.6667, 0.1667, 0.4634], ["N", 0.8333, 0.5, 0.4634], ["N", 0.0, 0.8333, 0.4634], ["N", 1.0, 0.3333, 0.4634], ["Ga", 0.1667, 0.6667, 0.4226], ["Ga", 0.3333, 1.0, 0.4226], ["Ga", 0.1667, 0.1667, 0.4226], ["Ga", 0.3333, 0.5, 0.4226], ["Ga", 0.5, 0.8333, 0.4226], ["Ga", 0.5, 0.3333, 0.4226], ["Ga", 0.6667, 0.6667, 0.4226], ["Ga", 0.8333, 1.0, 0.4226], ["Ga", 0.6667, 0.1667, 0.4226], ["Ga", 0.8333, 0.5, 0.4226], ["Ga", 0.0, 0.8333, 0.4226], ["Ga", 1.0, 0.3333, 0.4226], ["N", 0.0, 0.5, 0.4092], ["N", 0.1667, 0.8333, 0.4092], ["N", 0.0, 0.0, 0.4092], ["N", 0.1667, 0.3333, 0.4092], ["N", 0.3333, 0.6667, 0.4092], ["N", 0.3333, 0.1667, 0.4092], ["N", 0.5, 0.5, 0.4092], ["N", 0.6667, 0.8333, 0.4092], ["N", 0.5, 0.0, 0.4092], ["N", 0.6667, 0.3333, 0.4092], ["N", 0.8333, 0.6667, 0.4092], ["N", 0.8333, 0.1667, 0.4092], ["Ga", 0.0, 0.5, 0.3684], ["Ga", 0.1667, 0.8333, 0.3684], ["Ga", 0.0, 0.0, 0.3684], ["Ga", 0.1667, 0.3333, 0.3684], ["Ga", 0.3333, 0.6667, 0.3684], ["Ga", 0.3333, 0.1667, 0.3684], ["Ga", 0.5, 0.5, 0.3684], ["Ga", 0.6667, 0.8333, 0.3684], ["Ga", 0.5, 0.0, 0.3684], ["Ga", 0.6667, 0.3333, 0.3684], ["Ga", 0.8333, 0.6667, 0.3684], ["Ga", 0.8333, 0.1667, 0.3684], ["N", 0.1667, 0.6667, 0.3551], ["N", 0.3333, 1.0, 0.3551], ["N", 0.1667, 0.1667, 0.3551], ["N", 0.3333, 0.5, 0.3551], ["N", 0.5, 0.8333, 0.3551], ["N", 0.5, 0.3333, 0.3551], ["N", 0.6667, 0.6667, 0.3551], ["N", 0.8333, 1.0, 0.3551], ["N", 0.6667, 0.1667, 0.3551], ["N", 0.8333, 0.5, 0.3551], ["N", 0.0, 0.8333, 0.3551], ["N", 1.0, 0.3333, 0.3551], ["H", 0.3333, 1.0, 0.3338], ["H", 0.1667, 0.1667, 0.3338], ["H", 0.3333, 0.5, 0.3338], ["H", 0.5, 0.8333, 0.3338], ["H", 0.6667, 0.6667, 0.3338], ["H", 0.6667, 0.1667, 0.3338], ["H", 0.8333, 0.5, 0.3338], ["H", 0.0, 0.8333, 0.3338], ["H", 1.0, 0.3333, 0.3338], ["Ga", 0.0052, 0.499, 0.9989], ["Ga", 0.1666, 0.8287, 0.0014], ["Ga", 0.9972, 0.9933, 0.9981], ["Ga", 0.1661, 0.3304, 0.0017], ["Ga", 0.3373, 0.6662, 0.0013], ["Ga", 0.3259, 0.1631, 0.9974], ["Ga", 0.4997, 0.5008, 0.9981], ["Ga", 0.6675, 0.8408, 0.997], ["Ga", 0.4923, 0.9981, 0.0031], ["Ga", 0.6684, 0.3318, 0.0055], ["Ga", 0.8317, 0.6612, 0.9963], ["Ga", 0.8402, 0.1734, 0.9992], ["N", 0.1682, 0.6651, 0.0142], ["N", 0.3267, 0.999, 0.0145], ["N", 0.1615, 0.1602, 0.0134], ["N", 0.3352, 0.4976, 0.0137], ["N", 0.5028, 0.8356, 0.0139], ["N", 0.4986, 0.3318, 0.0118], ["N", 0.6682, 0.6704, 0.0102], ["N", 0.8347, 0.0016, 0.0122], ["N", 0.6658, 0.1637, 0.0141], ["N", 0.8367, 0.4993, 0.013], ["N", 0.9968, 0.8253, 0.0122], ["N", 0.0028, 0.3358, 0.0149], ["Ga", 0.1668, 0.6662, 0.0544], ["Ga", 0.3319, 0.0002, 0.0546], ["Ga", 0.1655, 0.165, 0.0538], ["Ga", 0.3334, 0.4995, 0.0542], ["Ga", 0.5011, 0.8333, 0.0543], ["Ga", 0.4979, 0.3328, 0.0538], ["Ga", 0.6673, 0.6679, 0.0525], ["Ga", 0.8337, 0.0002, 0.0531], ["Ga", 0.6674, 0.1655, 0.0549], ["Ga", 0.8359, 0.5018, 0.0542], ["Ga", 0.9993, 0.8323, 0.0534], ["Ga", 0.0003, 0.3338, 0.0545], ["N", 0.0, 0.5, 0.0675], ["N", 0.1667, 0.8333, 0.0675], ["N", 0.0, 0.0, 0.0675], ["N", 0.1667, 0.3333, 0.0675], ["N", 0.3333, 0.6667, 0.0675], ["N", 0.3333, 0.1667, 0.0675], ["N", 0.5, 0.5, 0.0675], ["N", 0.6667, 0.8333, 0.0675], ["N", 0.5, 0.0, 0.0675], ["N", 0.6667, 0.3333, 0.0675], ["N", 0.8333, 0.6667, 0.0675], ["N", 0.8333, 0.1667, 0.0675], ["Ga", 0.0, 0.5, 0.1083], ["Ga", 0.1667, 0.8333, 0.1083], ["Ga", 0.0, 0.0, 0.1083], ["Ga", 0.1667, 0.3333, 0.1083], ["Ga", 0.3333, 0.6667, 0.1083], ["Ga", 0.3333, 0.1667, 0.1083], ["Ga", 0.5, 0.5, 0.1083], ["Ga", 0.6667, 0.8333, 0.1083], ["Ga", 0.5, 0.0, 0.1083], ["Ga", 0.6667, 0.3333, 0.1083], ["Ga", 0.8333, 0.6667, 0.1083], ["Ga", 0.8333, 0.1667, 0.1083], ["N", 0.1667, 0.6667, 0.1217], ["N", 0.3333, 1.0, 0.1217], ["N", 0.1667, 0.1667, 0.1217], ["N", 0.3333, 0.5, 0.1217], ["N", 0.5, 0.8333, 0.1217], ["N", 0.5, 0.3333, 0.1217], ["N", 0.6667, 0.6667, 0.1217], ["N", 0.8333, 1.0, 0.1217], ["N", 0.6667, 0.1667, 0.1217], ["N", 0.8333, 0.5, 0.1217], ["N", 0.0, 0.8333, 0.1217], ["N", 1.0, 0.3333, 0.1217], ["Ga", 0.1667, 0.6667, 0.1625], ["Ga", 0.3333, 1.0, 0.1625], ["Ga", 0.1667, 0.1667, 0.1625], ["Ga", 0.3333, 0.5, 0.1625], ["Ga", 0.5, 0.8333, 0.1625], ["Ga", 0.5, 0.3333, 0.1625], ["Ga", 0.6667, 0.6667, 0.1625], ["Ga", 0.8333, 1.0, 0.1625], ["Ga", 0.6667, 0.1667, 0.1625], ["Ga", 0.8333, 0.5, 0.1625], ["Ga", 0.0, 0.8333, 0.1625], ["Ga", 1.0, 0.3333, 0.1625], ["N", 0.0, 0.5, 0.1758], ["N", 0.1667, 0.8333, 0.1758], ["N", 0.0, 0.0, 0.1758], ["N", 0.1667, 0.3333, 0.1758], ["N", 0.3333, 0.6667, 0.1758], ["N", 0.3333, 0.1667, 0.1758], ["N", 0.5, 0.5, 0.1758], ["N", 0.6667, 0.8333, 0.1758], ["N", 0.5, 0.0, 0.1758], ["N", 0.6667, 0.3333, 0.1758], ["N", 0.8333, 0.6667, 0.1758], ["N", 0.8333, 0.1667, 0.1758], ["Ga", 0.0, 0.5, 0.2166], ["Ga", 0.1667, 0.8333, 0.2166], ["Ga", 0.0, 0.0, 0.2166], ["Ga", 0.1667, 0.3333, 0.2166], ["Ga", 0.3333, 0.6667, 0.2166], ["Ga", 0.3333, 0.1667, 0.2166], ["Ga", 0.5, 0.5, 0.2166], ["Ga", 0.6667, 0.8333, 0.2166], ["Ga", 0.5, 0.0, 0.2166], ["Ga", 0.6667, 0.3333, 0.2166], ["Ga", 0.8333, 0.6667, 0.2166], ["Ga", 0.8333, 0.1667, 0.2166], ["N", 0.1667, 0.6667, 0.23], ["N", 0.3333, 1.0, 0.23], ["N", 0.1667, 0.1667, 0.23], ["N", 0.3333, 0.5, 0.23], ["N", 0.5, 0.8333, 0.23], ["N", 0.5, 0.3333, 0.23], ["N", 0.6667, 0.6667, 0.23], ["N", 0.8333, 1.0, 0.23], ["N", 0.6667, 0.1667, 0.23], ["N", 0.8333, 0.5, 0.23], ["N", 0.0, 0.8333, 0.23], ["N", 1.0, 0.3333, 0.23], ["H", 0.3333, 1.0, 0.2512], ["H", 0.1667, 0.1667, 0.2512], ["H", 0.3333, 0.5, 0.2512], ["H", 0.5, 0.8333, 0.2512], ["H", 0.6667, 0.6667, 0.2512], ["H", 0.6667, 0.1667, 0.2512], ["H", 0.8333, 0.5, 0.2512], ["H", 0.0, 0.8333, 0.2512], ["H", 1.0, 0.3333, 0.2512], ["Ge", 0.7346, 0.9543, 0.7074], ["Mg", 0.009, 0.7105, 0.8518], ["Ge", 0.6366, 0.8606, 0.9233], ["O", 0.8223, 0.5124, 0.8596], ["N", 0.7005, 0.5094, 0.6847], ["O", 0.1823, 0.2068, 0.7216], ["O", 0.8896, 0.0108, 0.7279], ["O", 0.2823, 0.1672, 0.87], ["O", 0.5117, 0.1777, 0.7087], ["O", 0.078, 0.0449, 0.91], ["N", 0.8377, 0.2162, 0.9616], ["O", 0.202, 0.3648, 0.6254], ["O", 0.9306, 0.8783, 0.7774], ["Ge", 0.3424, 0.3691, 0.7179], ["Ge", 0.6604, 0.2358, 0.8053], ["Ge", 0.0278, 0.1821, 0.7391], ["Mg", 0.2297, 0.8544, 0.7556], ["O", 0.3299, 0.3456, 0.8318], ["O", 0.5739, 0.2701, 0.6544], ["O", 0.0344, 0.1881, 0.8499], ["Mg", 0.4474, 0.3567, 0.8716], ["O", 0.4405, 0.8413, 0.6886], ["Mg", 0.3604, 0.9367, 0.831], ["Mg", 0.2033, 0.4814, 0.8955], ["Ge", 0.4989, 0.5238, 0.9261], ["O", 0.4688, 0.4807, 0.9606], ["O", 0.1959, 0.821, 0.9612], ["O", 0.1391, 0.4689, 0.6743], ["Ge", 0.8712, 0.6006, 0.6977], ["O", 0.0105, 0.4354, 0.8708], ["O", 0.4938, 0.1062, 0.8109], ["O", 0.533, 0.6872, 0.9134], ["O", 0.0604, 0.305, 0.9149], ["N", 0.822, 0.1565, 0.6257], ["Ge", 0.0057, 0.3341, 0.9484], ["Ge", 0.8083, 0.9942, 0.6375], ["Mg", 0.4814, 0.8423, 0.6458], ["O", 0.0333, 0.5053, 0.6232], ["O", 0.8021, 0.1853, 0.8809], ["O", 0.4818, 0.0342, 0.9654], ["O", 0.0488, 0.7014, 0.7727], ["Ge", 0.1203, 0.5152, 0.8416], ["N", 0.0453, 0.5105, 0.9597], ["O", 0.8116, 0.9305, 0.9096], ["O", 0.7022, 0.2126, 0.7695], ["O", 0.4463, 0.3483, 0.7435], ["Ge", 0.5958, 0.0471, 0.7557], ["O", 0.7483, 0.6252, 0.7643], ["O", 0.6428, 0.8551, 0.624], ["O", 0.1513, 0.8703, 0.6229], ["O", 0.1393, 0.3045, 0.9639], ["Ge", 0.9854, 0.8393, 0.6404], ["Mg", 0.7997, 0.8029, 0.7432], ["O", 0.6534, 0.0511, 0.719], ["N", 0.0371, 0.1731, 0.7763], ["O", 0.4269, 0.0016, 0.7497], ["O", 0.001, 0.7184, 0.6714], ["O", 0.2825, 0.5693, 0.8581], ["O", 0.9181, 0.7413, 0.9126], ["O", 0.7914, 0.9585, 0.6737], ["O", 0.1297, 0.0406, 0.8201], ["O", 0.6529, 0.4039, 0.8049], ["Mg", 0.3352, 0.832, 0.8892], ["O", 0.5767, 0.5318, 0.8485], ["O", 0.7468, 0.3571, 0.6187], ["O", 0.4859, 0.9528, 0.8609], ["O", 0.5244, 0.4777, 0.624], ["O", 0.8563, 0.6741, 0.6243], ["Mg", 0.1998, 0.9926, 0.888], ["Mg", 0.2104, 0.2325, 0.9335], ["Mg", 0.1503, 0.616, 0.7903], ["Mg", 0.6551, 0.0776, 0.9488], ["O", 0.9707, 0.5329, 0.7125], ["O", 0.9174, 0.7616, 0.7163], ["Ge", 0.9854, 0.4003, 0.6948], ["Mg", 0.9712, 0.2449, 0.812], ["Mg", 0.3559, 0.1303, 0.7398], ["O", 0.3393, 0.5177, 0.7162], ["O", 0.433, 0.9616, 0.6199], ["O", 0.3403, 0.776, 0.8071], ["N", 0.5765, 0.9761, 0.9129], ["Ge", 0.2027, 0.6631, 0.9477], ["O", 0.228, 0.6593, 0.9119], ["O", 0.6576, 0.8906, 0.9598], ["O", 0.1271, 0.4398, 0.8097], ["O", 0.3262, 0.6579, 0.6272], ["O", 0.8335, 0.3236, 0.6748], ["O", 0.4799, 0.6196, 0.7916], ["O", 0.3532, 0.6842, 0.9635], ["Ge", 0.4444, 0.7547, 0.7824], ["O", 0.2135, 0.9216, 0.7184], ["O", 0.3199, 0.7104, 0.7548], ["Ge", 0.3201, 0.0111, 0.6357], ["Mg", 0.6963, 0.4902, 0.6397], ["O", 0.6044, 0.9094, 0.773], ["Ge", 0.9028, 0.7076, 0.7842], ["Ge", 0.5646, 0.3303, 0.6876], ["O", 0.0666, 0.9678, 0.669], ["Ge", 0.8025, 0.5645, 0.9253], ["N", 0.2861, 0.1333, 0.9592], ["Ge", 0.1712, 0.5001, 0.6384], ["Ge", 0.7273, 0.23, 0.6456], ["O", 0.6313, 0.4984, 0.9111], ["Ge", 0.0786, 0.871, 0.6964], ["O", 0.9356, 0.9077, 0.9628], ["Ge", 0.3245, 0.0041, 0.9485], ["O", 0.1959, 0.8546, 0.8624], ["O", 0.7877, 0.5804, 0.9609], ["O", 0.8098, 0.2696, 0.823], ["O", 0.0724, 0.6264, 0.8264], ["O", 0.3231, 0.1597, 0.6222], ["Ge", 0.4892, 0.0214, 0.6901], ["O", 0.9825, 0.2951, 0.7222], ["O", 0.6365, 0.7873, 0.7214], ["Mg", 0.5548, 0.4884, 0.7739], ["O", 0.6229, 0.251, 0.877], ["Mg", 0.4238, 0.7122, 0.7193], ["Mg", 0.9532, 0.1421, 0.8889], ["Mg", 0.358, 0.3347, 0.6428], ["Ge", 0.6121, 0.0811, 0.8819], ["Ge", 0.0878, 0.0441, 0.7846], ["O", 0.2155, 0.027, 0.7678], ["O", 0.3191, 0.9699, 0.9135], ["O", 0.3339, 0.9994, 0.6709], ["Ge", 0.1908, 0.1886, 0.8423], ["O", 0.856, 0.6845, 0.8205], ["N", 0.9385, 0.9582, 0.6227], ["Ge", 0.8205, 0.3637, 0.8783], ["O", 0.8493, 0.4449, 0.9124], ["O", 0.3515, 0.4045, 0.9063], ["Mg", 0.4051, 0.5419, 0.8302], ["Ge", 0.7133, 0.5219, 0.8338], ["O", 0.4023, 0.3349, 0.6846], ["O", 0.6117, 0.0605, 0.6625], ["Ge", 0.9389, 0.9013, 0.927]]}, "structure_after_r2scan": {"lattice_angstrom": [[9.567, 5.524, 0.0], [-9.567, 5.524, 0.0], [0.0, 0.0, 47.958]], "sites_fractional": [["Ga", 0.996, 0.4976, 0.5861], ["Ga", 0.1616, 0.833, 0.5834], ["Ga", 0.9905, 0.9968, 0.5854], ["Ga", 0.1661, 0.3338, 0.5859], ["Ga", 0.3309, 0.6646, 0.5867], ["Ga", 0.3311, 0.1674, 0.583], ["Ga", 0.5031, 0.4985, 0.5873], ["Ga", 0.662, 0.833, 0.5852], ["Ga", 0.4925, 0.9954, 0.5827], ["Ga", 0.6708, 0.3318, 0.5837], ["Ga", 0.8344, 0.6697, 0.5854], ["Ga", 0.8297, 0.1659, 0.5865], ["N", 0.166, 0.6675, 0.5726], ["N", 0.3273, 0.9995, 0.5704], ["N", 0.1616, 0.1658, 0.5725], ["N", 0.3354, 0.5002, 0.5728], ["N", 0.4938, 0.8285, 0.5717], ["N", 0.5014, 0.3317, 0.5716], ["N", 0.6661, 0.6674, 0.5728], ["N", 0.8273, 0.9998, 0.5711], ["N", 0.6619, 0.1612, 0.5713], ["N", 0.8352, 0.5043, 0.5712], ["N", 0.9976, 0.8342, 0.571], ["N", 0.9985, 0.3318, 0.5723], ["Ga", 0.1669, 0.6665, 0.5314], ["Ga", 0.3324, 0.0, 0.5301], ["Ga", 0.1652, 0.1667, 0.5312], ["Ga", 0.3341, 0.5003, 0.5317], ["Ga", 0.4991, 0.8319, 0.5309], ["Ga", 0.5008, 0.3339, 0.531], ["Ga", 0.6666, 0.6666, 0.5316], ["Ga", 0.8324, 0.0003, 0.531], ["Ga", 0.6668, 0.1661, 0.5308], ["Ga", 0.8344, 0.5014, 0.5309], ["Ga", 0.9992, 0.8334, 0.5307], ["Ga", 0.9997, 0.3328, 0.5315], ["N", 0.0, 0.5, 0.5175], ["N", 0.1667, 0.8333, 0.5175], ["N", 0.0, 0.0, 0.5175], ["N", 0.1667, 0.3333, 0.5175], ["N", 0.3333, 0.6667, 0.5175], ["N", 0.3333, 0.1667, 0.5175], ["N", 0.5, 0.5, 0.5175], ["N", 0.6667, 0.8333, 0.5175], ["N", 0.5, 0.0, 0.5175], ["N", 0.6667, 0.3333, 0.5175], ["N", 0.8333, 0.6667, 0.5175], ["N", 0.8333, 0.1667, 0.5175], ["Ga", 0.0, 0.5, 0.4767], ["Ga", 0.1667, 0.8333, 0.4767], ["Ga", 0.0, 0.0, 0.4767], ["Ga", 0.1667, 0.3333, 0.4767], ["Ga", 0.3333, 0.6667, 0.4767], ["Ga", 0.3333, 0.1667, 0.4767], ["Ga", 0.5, 0.5, 0.4767], ["Ga", 0.6667, 0.8333, 0.4767], ["Ga", 0.5, 0.0, 0.4767], ["Ga", 0.6667, 0.3333, 0.4767], ["Ga", 0.8333, 0.6667, 0.4767], ["Ga", 0.8333, 0.1667, 0.4767], ["N", 0.1667, 0.6667, 0.4634], ["N", 0.3333, 1.0, 0.4634], ["N", 0.1667, 0.1667, 0.4634], ["N", 0.3333, 0.5, 0.4634], ["N", 0.5, 0.8333, 0.4634], ["N", 0.5, 0.3333, 0.4634], ["N", 0.6667, 0.6667, 0.4634], ["N", 0.8333, 1.0, 0.4634], ["N", 0.6667, 0.1667, 0.4634], ["N", 0.8333, 0.5, 0.4634], ["N", 0.0, 0.8333, 0.4634], ["N", 1.0, 0.3333, 0.4634], ["Ga", 0.1667, 0.6667, 0.4226], ["Ga", 0.3333, 1.0, 0.4226], ["Ga", 0.1667, 0.1667, 0.4226], ["Ga", 0.3333, 0.5, 0.4226], ["Ga", 0.5, 0.8333, 0.4226], ["Ga", 0.5, 0.3333, 0.4226], ["Ga", 0.6667, 0.6667, 0.4226], ["Ga", 0.8333, 1.0, 0.4226], ["Ga", 0.6667, 0.1667, 0.4226], ["Ga", 0.8333, 0.5, 0.4226], ["Ga", 0.0, 0.8333, 0.4226], ["Ga", 1.0, 0.3333, 0.4226], ["N", 0.0, 0.5, 0.4092], ["N", 0.1667, 0.8333, 0.4092], ["N", 0.0, 0.0, 0.4092], ["N", 0.1667, 0.3333, 0.4092], ["N", 0.3333, 0.6667, 0.4092], ["N", 0.3333, 0.1667, 0.4092], ["N", 0.5, 0.5, 0.4092], ["N", 0.6667, 0.8333, 0.4092], ["N", 0.5, 0.0, 0.4092], ["N", 0.6667, 0.3333, 0.4092], ["N", 0.8333, 0.6667, 0.4092], ["N", 0.8333, 0.1667, 0.4092], ["Ga", 0.0, 0.5, 0.3684], ["Ga", 0.1667, 0.8333, 0.3684], ["Ga", 0.0, 0.0, 0.3684], ["Ga", 0.1667, 0.3333, 0.3684], ["Ga", 0.3333, 0.6667, 0.3684], ["Ga", 0.3333, 0.1667, 0.3684], ["Ga", 0.5, 0.5, 0.3684], ["Ga", 0.6667, 0.8333, 0.3684], ["Ga", 0.5, 0.0, 0.3684], ["Ga", 0.6667, 0.3333, 0.3684], ["Ga", 0.8333, 0.6667, 0.3684], ["Ga", 0.8333, 0.1667, 0.3684], ["N", 0.1667, 0.6667, 0.3551], ["N", 0.3333, 1.0, 0.3551], ["N", 0.1667, 0.1667, 0.3551], ["N", 0.3333, 0.5, 0.3551], ["N", 0.5, 0.8333, 0.3551], ["N", 0.5, 0.3333, 0.3551], ["N", 0.6667, 0.6667, 0.3551], ["N", 0.8333, 1.0, 0.3551], ["N", 0.6667, 0.1667, 0.3551], ["N", 0.8333, 0.5, 0.3551], ["N", 0.0, 0.8333, 0.3551], ["N", 1.0, 0.3333, 0.3551], ["H", 0.3333, 1.0, 0.3338], ["H", 0.1667, 0.1667, 0.3338], ["H", 0.3333, 0.5, 0.3338], ["H", 0.5, 0.8333, 0.3338], ["H", 0.6667, 0.6667, 0.3338], ["H", 0.6667, 0.1667, 0.3338], ["H", 0.8333, 0.5, 0.3338], ["H", 0.0, 0.8333, 0.3338], ["H", 1.0, 0.3333, 0.3338], ["Ga", 0.0091, 0.5021, 0.9987], ["Ga", 0.1704, 0.8322, 0.0006], ["Ga", 0.0007, 0.9964, 0.9971], ["Ga", 0.1683, 0.3318, 0.0022], ["Ga", 0.3401, 0.6683, 0.0013], ["Ga", 0.3287, 0.1658, 0.9979], ["Ga", 0.5029, 0.5022, 0.9996], ["Ga", 0.6698, 0.842, 0.9976], ["Ga", 0.4955, 0.0006, 0.0025], ["Ga", 0.6707, 0.3328, 0.0052], ["Ga", 0.8343, 0.6625, 0.9969], ["Ga", 0.8439, 0.1763, 0.9988], ["N", 0.1714, 0.6687, 0.0139], ["N", 0.33, 0.0009, 0.0143], ["N", 0.1636, 0.1616, 0.0136], ["N", 0.3374, 0.4999, 0.0139], ["N", 0.505, 0.8378, 0.0139], ["N", 0.5015, 0.333, 0.0126], ["N", 0.6716, 0.6725, 0.0109], ["N", 0.8383, 0.0038, 0.0119], ["N", 0.6691, 0.1652, 0.0139], ["N", 0.8392, 0.5005, 0.0129], ["N", 0.0001, 0.8285, 0.0115], ["N", 0.0052, 0.3385, 0.0149], ["Ga", 0.167, 0.6668, 0.0542], ["Ga", 0.3321, 0.0002, 0.0544], ["Ga", 0.1655, 0.1649, 0.0538], ["Ga", 0.3335, 0.4998, 0.0543], ["Ga", 0.5012, 0.8338, 0.0542], ["Ga", 0.4984, 0.3327, 0.054], ["Ga", 0.6679, 0.6684, 0.0528], ["Ga", 0.8345, 0.0007, 0.0529], ["Ga", 0.6676, 0.1655, 0.0547], ["Ga", 0.836, 0.5018, 0.0541], ["Ga", 0.9999, 0.833, 0.0531], ["Ga", 0.0003, 0.3341, 0.0545], ["N", 0.0, 0.5, 0.0675], ["N", 0.1667, 0.8333, 0.0675], ["N", 0.0, 0.0, 0.0675], ["N", 0.1667, 0.3333, 0.0675], ["N", 0.3333, 0.6667, 0.0675], ["N", 0.3333, 0.1667, 0.0675], ["N", 0.5, 0.5, 0.0675], ["N", 0.6667, 0.8333, 0.0675], ["N", 0.5, 0.0, 0.0675], ["N", 0.6667, 0.3333, 0.0675], ["N", 0.8333, 0.6667, 0.0675], ["N", 0.8333, 0.1667, 0.0675], ["Ga", 0.0, 0.5, 0.1083], ["Ga", 0.1667, 0.8333, 0.1083], ["Ga", 0.0, 0.0, 0.1083], ["Ga", 0.1667, 0.3333, 0.1083], ["Ga", 0.3333, 0.6667, 0.1083], ["Ga", 0.3333, 0.1667, 0.1083], ["Ga", 0.5, 0.5, 0.1083], ["Ga", 0.6667, 0.8333, 0.1083], ["Ga", 0.5, 0.0, 0.1083], ["Ga", 0.6667, 0.3333, 0.1083], ["Ga", 0.8333, 0.6667, 0.1083], ["Ga", 0.8333, 0.1667, 0.1083], ["N", 0.1667, 0.6667, 0.1217], ["N", 0.3333, 1.0, 0.1217], ["N", 0.1667, 0.1667, 0.1217], ["N", 0.3333, 0.5, 0.1217], ["N", 0.5, 0.8333, 0.1217], ["N", 0.5, 0.3333, 0.1217], ["N", 0.6667, 0.6667, 0.1217], ["N", 0.8333, 1.0, 0.1217], ["N", 0.6667, 0.1667, 0.1217], ["N", 0.8333, 0.5, 0.1217], ["N", 0.0, 0.8333, 0.1217], ["N", 1.0, 0.3333, 0.1217], ["Ga", 0.1667, 0.6667, 0.1625], ["Ga", 0.3333, 1.0, 0.1625], ["Ga", 0.1667, 0.1667, 0.1625], ["Ga", 0.3333, 0.5, 0.1625], ["Ga", 0.5, 0.8333, 0.1625], ["Ga", 0.5, 0.3333, 0.1625], ["Ga", 0.6667, 0.6667, 0.1625], ["Ga", 0.8333, 1.0, 0.1625], ["Ga", 0.6667, 0.1667, 0.1625], ["Ga", 0.8333, 0.5, 0.1625], ["Ga", 0.0, 0.8333, 0.1625], ["Ga", 1.0, 0.3333, 0.1625], ["N", 0.0, 0.5, 0.1758], ["N", 0.1667, 0.8333, 0.1758], ["N", 0.0, 0.0, 0.1758], ["N", 0.1667, 0.3333, 0.1758], ["N", 0.3333, 0.6667, 0.1758], ["N", 0.3333, 0.1667, 0.1758], ["N", 0.5, 0.5, 0.1758], ["N", 0.6667, 0.8333, 0.1758], ["N", 0.5, 0.0, 0.1758], ["N", 0.6667, 0.3333, 0.1758], ["N", 0.8333, 0.6667, 0.1758], ["N", 0.8333, 0.1667, 0.1758], ["Ga", 0.0, 0.5, 0.2166], ["Ga", 0.1667, 0.8333, 0.2166], ["Ga", 0.0, 0.0, 0.2166], ["Ga", 0.1667, 0.3333, 0.2166], ["Ga", 0.3333, 0.6667, 0.2166], ["Ga", 0.3333, 0.1667, 0.2166], ["Ga", 0.5, 0.5, 0.2166], ["Ga", 0.6667, 0.8333, 0.2166], ["Ga", 0.5, 0.0, 0.2166], ["Ga", 0.6667, 0.3333, 0.2166], ["Ga", 0.8333, 0.6667, 0.2166], ["Ga", 0.8333, 0.1667, 0.2166], ["N", 0.1667, 0.6667, 0.23], ["N", 0.3333, 1.0, 0.23], ["N", 0.1667, 0.1667, 0.23], ["N", 0.3333, 0.5, 0.23], ["N", 0.5, 0.8333, 0.23], ["N", 0.5, 0.3333, 0.23], ["N", 0.6667, 0.6667, 0.23], ["N", 0.8333, 1.0, 0.23], ["N", 0.6667, 0.1667, 0.23], ["N", 0.8333, 0.5, 0.23], ["N", 0.0, 0.8333, 0.23], ["N", 1.0, 0.3333, 0.23], ["H", 0.3333, 1.0, 0.2512], ["H", 0.1667, 0.1667, 0.2512], ["H", 0.3333, 0.5, 0.2512], ["H", 0.5, 0.8333, 0.2512], ["H", 0.6667, 0.6667, 0.2512], ["H", 0.6667, 0.1667, 0.2512], ["H", 0.8333, 0.5, 0.2512], ["H", 0.0, 0.8333, 0.2512], ["H", 1.0, 0.3333, 0.2512], ["Ge", 0.7291, 0.9371, 0.7072], ["Mg", 0.0245, 0.7136, 0.852], ["Ge", 0.6365, 0.8523, 0.924], ["O", 0.8338, 0.5049, 0.8605], ["N", 0.6959, 0.4981, 0.6856], ["O", 0.1787, 0.1881, 0.7204], ["O", 0.885, 0.9905, 0.7269], ["O", 0.3192, 0.1985, 0.8637], ["O", 0.5092, 0.167, 0.7088], ["O", 0.0834, 0.0571, 0.9064], ["N", 0.8437, 0.2228, 0.9611], ["O", 0.1999, 0.3603, 0.6254], ["O", 0.9253, 0.8611, 0.7777], ["Ge", 0.3368, 0.3541, 0.7181], ["Ge", 0.6683, 0.2206, 0.8048], ["Ge", 0.0232, 0.1628, 0.7374], ["Mg", 0.2287, 0.8404, 0.7555], ["O", 0.3485, 0.3403, 0.8122], ["O", 0.5704, 0.2599, 0.6544], ["O", 0.0813, 0.2222, 0.8453], ["Mg", 0.5003, 0.3472, 0.8796], ["O", 0.4361, 0.8297, 0.689], ["Mg", 0.3685, 0.9334, 0.8307], ["Mg", 0.2436, 0.4955, 0.8971], ["Ge", 0.5119, 0.5203, 0.9279], ["O", 0.4837, 0.4802, 0.9622], ["O", 0.2064, 0.8281, 0.9602], ["O", 0.1383, 0.4629, 0.6742], ["Ge", 0.8676, 0.5852, 0.6981], ["O", 0.0173, 0.4166, 0.8712], ["O", 0.4985, 0.0971, 0.8096], ["O", 0.5274, 0.6763, 0.9151], ["O", 0.0848, 0.3219, 0.9155], ["N", 0.817, 0.1486, 0.6259], ["Ge", 0.0138, 0.3407, 0.9481], ["Ge", 0.8053, 0.9868, 0.6376], ["Mg", 0.4806, 0.8356, 0.6461], ["O", 0.0313, 0.501, 0.6234], ["O", 0.8101, 0.1835, 0.8829], ["O", 0.4889, 0.0405, 0.9648], ["O", 0.0484, 0.6893, 0.7748], ["Ge", 0.1281, 0.4932, 0.8417], ["N", 0.0553, 0.5172, 0.9597], ["O", 0.8033, 0.9068, 0.9091], ["O", 0.7072, 0.2015, 0.7687], ["O", 0.4392, 0.3314, 0.7435], ["Ge", 0.5963, 0.0364, 0.7551], ["O", 0.7359, 0.6039, 0.7667], ["O", 0.6407, 0.8482, 0.6236], ["O", 0.1498, 0.8673, 0.6234], ["O", 0.1418, 0.3061, 0.9647], ["Ge", 0.9838, 0.8347, 0.6409], ["Mg", 0.7859, 0.7806, 0.7443], ["O", 0.6535, 0.0393, 0.7186], ["N", 0.0343, 0.1558, 0.7745], ["O", 0.4269, 0.9894, 0.7486], ["O", 0.9975, 0.7055, 0.6721], ["O", 0.2902, 0.5338, 0.8572], ["O", 0.9375, 0.7487, 0.9123], ["O", 0.7804, 0.9385, 0.6731], ["O", 0.1319, 0.0381, 0.8194], ["O", 0.6679, 0.3895, 0.8058], ["Mg", 0.3418, 0.8487, 0.89], ["O", 0.5785, 0.5014, 0.8495], ["O", 0.7447, 0.3524, 0.6191], ["O", 0.4947, 0.9594, 0.8613], ["O", 0.5222, 0.4723, 0.6242], ["O", 0.8541, 0.6707, 0.6248], ["Mg", 0.218, 0.0222, 0.8836], ["Mg", 0.2132, 0.235, 0.9344], ["Mg", 0.1589, 0.615, 0.7922], ["Mg", 0.6621, 0.0762, 0.9485], ["O", 0.967, 0.5174, 0.713], ["O", 0.9119, 0.743, 0.7178], ["Ge", 0.9829, 0.3879, 0.6944], ["Mg", 0.9792, 0.2376, 0.8084], ["Mg", 0.3504, 0.1151, 0.7393], ["O", 0.3275, 0.5, 0.7175], ["O", 0.4318, 0.9568, 0.62], ["O", 0.3502, 0.7731, 0.8081], ["N", 0.5749, 0.9673, 0.9135], ["Ge", 0.2114, 0.6695, 0.9471], ["O", 0.2426, 0.6689, 0.9113], ["O", 0.6624, 0.8898, 0.9603], ["O", 0.1245, 0.4331, 0.8075], ["O", 0.3248, 0.6533, 0.6273], ["O", 0.8311, 0.3167, 0.6744], ["O", 0.4898, 0.6182, 0.7928], ["O", 0.3594, 0.6868, 0.9636], ["Ge", 0.4499, 0.7482, 0.7831], ["O", 0.209, 0.9055, 0.7184], ["O", 0.3208, 0.7006, 0.7561], ["Ge", 0.3204, 0.007, 0.6361], ["Mg", 0.6943, 0.4852, 0.6403], ["O", 0.6082, 0.9019, 0.7728], ["Ge", 0.8965, 0.6897, 0.7842], ["Ge", 0.5608, 0.3188, 0.6878], ["O", 0.0556, 0.9535, 0.6707], ["Ge", 0.8227, 0.5749, 0.9255], ["N", 0.2913, 0.139, 0.9597], ["Ge", 0.1693, 0.4959, 0.6384], ["Ge", 0.7222, 0.2215, 0.6456], ["O", 0.6472, 0.501, 0.9118], ["Ge", 0.0704, 0.8545, 0.6974], ["O", 0.9568, 0.9307, 0.9603], ["Ge", 0.3324, 0.0141, 0.9477], ["O", 0.2078, 0.8689, 0.8621], ["O", 0.8009, 0.5935, 0.9606], ["O", 0.8127, 0.2432, 0.8229], ["O", 0.0975, 0.6244, 0.8308], ["O", 0.3214, 0.1551, 0.6226], ["Ge", 0.486, 0.0098, 0.6905], ["O", 0.9777, 0.2752, 0.7203], ["O", 0.6285, 0.771, 0.7214], ["Mg", 0.5257, 0.4528, 0.7781], ["O", 0.6322, 0.2524, 0.881], ["Mg", 0.4158, 0.6964, 0.7196], ["Mg", 0.9955, 0.1916, 0.8832], ["Mg", 0.355, 0.3297, 0.6431], ["Ge", 0.6208, 0.0791, 0.8832], ["Ge", 0.084, 0.0273, 0.7837], ["O", 0.2133, 0.01, 0.7678], ["O", 0.33, 0.9956, 0.912], ["O", 0.3315, 0.9903, 0.6711], ["Ge", 0.2297, 0.2096, 0.8341], ["O", 0.8625, 0.6712, 0.8214], ["N", 0.9398, 0.9558, 0.6232], ["Ge", 0.8347, 0.3641, 0.8801], ["O", 0.8678, 0.4519, 0.9135], ["O", 0.3681, 0.3946, 0.9086], ["Mg", 0.422, 0.5243, 0.8299], ["Ge", 0.723, 0.5069, 0.8341], ["O", 0.4, 0.3259, 0.6845], ["O", 0.6088, 0.0514, 0.6628], ["Ge", 0.9496, 0.9101, 0.9247]]}, "definitions": "The barrier for holes is the channel's valence edge less the insulator's, and that for electrons is the insulator's conduction edge less the channel's. By our own rule, the glass's valence edge passes over one filled level for every 20 anions, which in oxides usually puts it 0.2 to 0.7 eV under the highest, and with nitrogen can put it further. Its conduction edge passes over up to as many empty levels that are spread over fewer than ten atoms.", "run_times": ["r²SCAN and HSE06 on the channel's crystal (4 atoms): 11 s on 16 vCPUs (Intel Xeon).", "melt, quench and vibrations of the glass with PET-MAD, 6 runs (121 atoms): 3,193 to 3,471 s each on 4 vCPUs (AMD EPYC).", "r²SCAN relaxation of the glass in the DFT code, 6 runs (121 atoms): 292 to 993 s each on 16 vCPUs (AMD EPYC, Intel Xeon).", "levels of the glass in the DFT code, once with HSE06 and twice with dielectric-dependent PBE0, 6 runs (121 atoms): 410 to 2,894 s each on 16 vCPUs (AMD EPYC, Intel Xeon).", "melt and quench of the insulator on the channel with PET-MAD, 10 runs (303 atoms): 1,592 to 7,774 s each on 16 vCPUs (AMD EPYC).", "r²SCAN relaxation of the stack in the DFT code, 10 runs (393 atoms): 361 to 806 s each on 16 vCPUs (AMD EPYC, Intel Xeon)."]}